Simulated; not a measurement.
{"formula": "PdCuAg", "space_group": "C2/m", "property": "electric field gradients and quadrupole couplings", "method": {"name": "r²SCAN", "program": "our DFT code", "known_error": "In our tests on 74 crystals, 83 quadrupole couplings of various elements lay typically 10% from the measured ones, and within 25% four times in five, though small ones can be far off."}, "notes": ["The gradients are for atoms at rest. Vzz is the tensor's principal value of largest size. A coupling is the size of eQVzz/h, for the isotope's tabulated quadrupole moment Q (Stone, IAEA, INDC(NDS)-0833, 2021).", "The gradient at Pd is what is left of large parts that cancel. In our repeats of gradients over 0.3 × 10²¹ V/m² that passed our other checks, our DFT code's and VASP's sizes differed by over a quarter at 3 of 36 sites of Pd and 12 of 55 of Pt."], "caution": "Some of these results are doubtful; see the notes after them.", "structure": {"cell": {"a": 8.759, "b": 3.928, "c": 5.495, "beta": 112.31}, "sites": [["Pd", "4i", 0.0145, 0, 0.2667], ["Cu", "4i", 0.3424, 0, 0.4195], ["Ag", "4i", 0.3265, 0, 0.9042]], "relaxed_in": "r²SCAN", "starting_structure": "a calculated one from the Alexandria database"}, "values": {"sites": {"Pd": {"Vzz_1e21_V_per_m2": -2.58, "asymmetry": 0.21, "isotope": "105Pd", "quadrupole_coupling_size_MHz": 41.1, "highest_NQR_line_MHz": 12.2}, "Cu": {"Vzz_1e21_V_per_m2": 1.12, "asymmetry": 0.24, "Vzz_axis": "at 70° to its shortest bond (to Cu)", "isotope": "63Cu", "quadrupole_coupling_size_MHz": 5.98, "highest_NQR_line_MHz": 3.02}, "Ag": {"Vzz_1e21_V_per_m2": 1.22, "asymmetry": 0.01}}}, "ground_state": {"method": "r²SCAN", "program": "our DFT code", "energy_above_hull_meV_per_atom": 63, "magnetic_order": "none"}, "notes_on_the_results": {"notes": ["By Löwdin's projections, Cu's d orbitals hold 9.81 electrons, and dxy + dx²−y² − (dxz + dyz)/2 − dz² is 0.00, with z along the axis of Vzz. These counts move charge from anions to cations, so they compare only between sites with like neighbours, and to about 0.03 electron. A positive imbalance makes Vzz more positive, but uneven p orbitals, which aren't counted, often outweigh it.", "At Pd and Ag, a coarser mesh of k-points may change the gradient by up to a quarter, or by 0.04 × 10²¹ V/m² where it is small."]}, "run_times": {"this_property": ["Our DFT code, r²SCAN single point with electric field gradients, 2 runs (6 atoms): 29 s (2,160 k-points) and 45 s (4,500 k-points) on 16 vCPUs (Intel Xeon).", "Our DFT code, r²SCAN single point (6 atoms, 972 k-points): 69 s on 4 vCPUs (Intel Xeon).", "Together these used 24 vCPU-minutes."]}}